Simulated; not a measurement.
{"formula": "Ti2Ru3As2", "space_group": "R3m", "property": "second-order optical susceptibility", "method": {"name": "r²SCAN perturbation theory to third order, for the electrons at low frequency with the ions held", "program": "The DFT code, with our own scripts for the figures over directions", "known_error": "The error of these figures isn't known, since our tests against measurement counted no such run."}, "notes": ["The response has local fields but no excitons, and keeps r²SCAN's own gap, which is about 0.6 eV on its k-mesh, though a mesh can miss the band edges."], "caution": "Some of these results are doubtful; see the notes after them.", "values": {"powder_d_pm_per_V": null, "largest_d_with_pump_and_harmonic_polarised_alike_pm_per_V": null}, "structure": {"cell": {"a": 4.211, "c": 20.565}, "sites": [["Ti", "3a", 0, 0, 0], ["Ti", "3a", 0, 0, 0.4889], ["Ru", "3a", 0, 0, 0.1227], ["Ru", "3a", 0, 0, 0.6173], ["Ru", "3a", 0, 0, 0.8719], ["As", "3a", 0, 0, 0.2523], ["As", "3a", 0, 0, 0.7403]], "relaxed_in": "r²SCAN", "starting_structure": "a calculated one from the Open Quantum Materials Database"}, "ground_state": {"method": "r²SCAN", "program": "dft", "energy_above_hull_meV_per_atom": 29, "magnetic_order": "none"}, "notes_on_the_results": {"notes": ["This run failed a check, so its figures are only in these notes, as calculated, and aren't given as values. In r²SCAN the least direct gap is only 0.58 eV, under our limit of 0.7 eV, below which a response of third order depends strongly on the gap, and may not be converged.", "d = χ⁽²⁾/2 in pm/V, with x along a and z along c: d₂₂ = +426, d₃₁ = +240, d₃₃ = −17.4, and symmetry gives the rest.", "Kurtz and Perry's root mean square over orientations, as for a powder, is 375 pm/V. With the pump and its harmonic polarised alike, d reaches 570 pm/V, at θ = 69° from z and φ = −30° from x.", "The electrons' refractive index at low frequency is 5.159 for light polarised across c and 5.082 along it. Miller's ratio, the powder's d over the cube of the mean susceptibility of 25.4, is 0.023 pm/V. The run bounds its own numerical error at 0.33 pm/V in an entry of d.", "The remaining notes are on the crystal's structure and ground state.", "At its size, the gap in r²SCAN is typically 20 to 40% too narrow, by our tests, and can be under half the real one."]}, "run_times": {"this_property": ["r²SCAN DFPT Raman tensors and χ⁽²⁾ with their ground state (7 atoms, 6×6×6 k-mesh, 11×11×11 k-mesh for the density and further k-points of its own for the field's response): 4.1 min on 16 vCPUs (AMD EPYC)."]}}